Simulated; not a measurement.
{"material": "GaN with Sc on 16.7% of the cation sites, with the dopants in quasi-random arrangement 2, stress-free", "series": ["GaN with 8 Sc on cation sites, in a cell of 48 formula units, stress-free: the dopants' arrangement changes", "GaN with n Sc on cation sites, in a cell of 48 formula units, with the dopants in quasi-random arrangement 2, stress-free: the number n changes"], "method": "Plane-wave PAW DFT in our DFT code, with static nuclei, in a neutral periodic cell of 48 formula units, Ga40Sc8N48. Structures were searched with the learned potential PET-MAD, which also proposed the steps, and relaxed on r²SCAN+rVV10's forces at the k-point (¼, ¼, ¼). Values in r²SCAN, PBEsol and LDA are each relaxed again in that functional, on its own lattice, and HSE06's are single points on the r²SCAN+rVV10 structures. Energies, gaps and charges are taken on four k-points that include Γ, after a search for lower electronic states, which also tries spin in the main method, and in the others if the gap is narrow. A gap is between the last filled and the first empty level there, a defect's included. The smooth cutoff is centred at 570 eV, or 510 eV in HSE06. The cell's size and c/a are free, and it keeps its hexagonal or cubic shape. The cations are in one fixed quasi-random arrangement. Coordinations are Hoppe's effective ones, with their weighted bond lengths. The layered structure is the wurtzite's own cell, relaxed with each column's mean buckling held at zero, so it needn't be a minimum. Rock salt and zinc blende have a quasi-random arrangement of their own. Two cells' levels are lined up by the mean electrostatic potential at their N atoms. There is no vibrational, surface or interface energy.", "known_errors": ["The checks against measurements give mean differences, for r²SCAN+rVV10 unless another method is named. Our marks were set beforehand. A value's is in brackets, and changes between compositions or stresses have to be within 50% of their size, with 80% going the right way.", "The lattice constant a, against AlScN and GaScN films: 0.8% off on 13 values (mark 1%); the changes are 31% off; 9 of 9 go the right way. This met our marks.", "The ratio c/a, against AlScN, AlBN, GaScN and ZnMgO films: 0.9% off on 20 values (mark 1.5%); the changes are 33% off; 12 of 12 go the right way. This met our marks.", "The HSE06 gap, against AlScN, AlBN, AlYN and ZnMgO films: 12% off on 13 values (mark 10%); the changes are 39% off; 7 of 8 go the right way. This missed our marks.", "The dopant's share past which rock salt is lower than wurtzite, against where it first appears in films: 33% off on 4 values (mark 25%). This missed our marks. It's 49% against 35 to 40% in AlScN, 37% against 58% in ZnMgO, and 19% against 30% in AlCrN.", "Other dopants weren't checked, nor the effects of vacancies or strain.", "VASP's r²SCAN+rVV10 differs by 1% on 7 energies (of 339 meV per formula unit on average).", "In undoped crystals, on 33 energies (of 350 meV per formula unit on average), the differences from the RPA are 3% for r²SCAN+rVV10, 5% for r²SCAN, 9% for PBEsol, 6% for LDA and 4% for HSE06.", "A doped cell's stress-free phases are searched twice, the second time harder. So a lower form may remain.", "Another quasi-random arrangement of the dopants changed 36 energies between phases by 5% on average, and 27 meV per formula unit at most."], "energy_over_the_wurtzite_phase_meV_per_formula_unit": {"layered hexagonal (held flat)": {"r²SCAN+rVV10": 336.8, "r²SCAN": 346.4, "PBEsol": 316.3, "LDA": 324.6, "HSE06": 343.1, "methods_agree_on_the_sign": "yes"}, "rock salt": {"r²SCAN+rVV10": 606.0, "r²SCAN": 662.3, "PBEsol": 577.9, "LDA": 582.2, "HSE06": 670.6, "methods_agree_on_the_sign": "yes"}, "zinc blende": {"r²SCAN+rVV10": 33.8, "r²SCAN": 34.0, "PBEsol": 30.1, "LDA": 29.5, "HSE06": 39.0, "methods_agree_on_the_sign": "yes"}}, "lowest_of_these": {"r²SCAN+rVV10": "wurtzite", "r²SCAN": "wurtzite", "PBEsol": "wurtzite", "LDA": "wurtzite", "HSE06": "wurtzite"}, "changes": {"from": "GaN with Sc on 16.7% of the cation sites, stress-free", "the wurtzite phase's own energy, in meV per formula unit": {"r²SCAN+rVV10": 1.0, "r²SCAN": 0.9, "PBEsol": 0.6, "LDA": 0.7, "HSE06": 0.9, "methods_agree_on_the_sign": "too close to tell"}, "the layered hexagonal (held flat) phase's energy over the wurtzite phase's, in meV per formula unit": {"r²SCAN+rVV10": 0.9, "r²SCAN": 1.1, "PBEsol": 1.0, "LDA": 1.1, "HSE06": 1.1, "methods_agree_on_the_sign": "too close to tell"}, "the rock salt phase's energy over the wurtzite phase's, in meV per formula unit": {"r²SCAN+rVV10": 6.2, "r²SCAN": 6.2, "PBEsol": 6.4, "LDA": 6.9, "HSE06": 5.5, "methods_agree_on_the_sign": "yes"}, "the zinc blende phase's energy over the wurtzite phase's, in meV per formula unit": {"r²SCAN+rVV10": -0.5, "r²SCAN": -0.4, "PBEsol": -0.1, "LDA": -0.1, "HSE06": -0.5, "methods_agree_on_the_sign": "too close to tell"}, "the wurtzite phase's gap, in eV": {"r²SCAN+rVV10": -0.01, "r²SCAN": -0.01, "PBEsol": -0.01, "LDA": -0.01, "HSE06": -0.01, "methods_agree_on_the_sign": "too close to tell"}, "the wurtzite phase's last filled and first empty levels, in eV": {"HSE06": [-0.01, -0.02]}}, "phases": {"wurtzite": {"search": "PET-MAD relaxed 51 starts, of which 51 kept this phase, and r²SCAN+rVV10 refined 2.", "r²SCAN+rVV10": {"a_A": 3.235, "c_A": 5.197, "c_over_a": 1.607, "mean_u": 0.3803, "least_and_most_buckling_of_a_column_A": [0.48, 0.66], "volume_per_cation_site_A3": 23.55, "by_element": {"Ga": {"coordination": 4.0, "bond_A": 1.952, "bader_charge_e": 1.65}, "Sc": {"coordination": 4.0, "bond_A": 2.067, "bader_charge_e": 1.9}, "N": {"coordination": 3.9, "bond_A": 1.966, "bader_charge_e": -1.69}}}, "r²SCAN": {"a_A": 3.242, "c_A": 5.209}, "PBEsol": {"a_A": 3.238, "c_A": 5.204}, "LDA": {"a_A": 3.208, "c_A": 5.158}, "gap_eV": {"r²SCAN+rVV10": 2.7, "r²SCAN": 2.7, "PBEsol": 2.25, "LDA": 2.48, "HSE06": 3.55}}, "layered hexagonal (held flat)": {"r²SCAN+rVV10": {"a_A": 3.379, "c_A": 4.6, "c_over_a": 1.361, "mean_u": 0.5, "least_and_most_buckling_of_a_column_A": [0.0, 0.0], "volume_per_cation_site_A3": 22.74, "by_element": {"Ga": {"coordination": 3.8, "bond_A": 1.971, "bader_charge_e": 1.69}, "Sc": {"coordination": 4.6, "bond_A": 2.11, "bader_charge_e": 1.9}, "N": {"coordination": 3.9, "bond_A": 1.991, "bader_charge_e": -1.73}}}, "r²SCAN": {"a_A": 3.381, "c_A": 4.632}, "PBEsol": {"a_A": 3.383, "c_A": 4.605}, "LDA": {"a_A": 3.354, "c_A": 4.557}, "gap_eV": {"r²SCAN+rVV10": 1.98, "r²SCAN": 1.95, "PBEsol": 1.51, "LDA": 1.75, "HSE06": 2.77}, "last_filled_and_first_empty_levels'_shifts_from_the_wurtzite_phase_eV": {"HSE06": [0.75, -0.03]}}, "rock salt": {"search": "PET-MAD relaxed 51 starts, of which 51 kept this phase, and r²SCAN+rVV10 refined 2.", "r²SCAN+rVV10": {"a_A": 4.264, "volume_per_cation_site_A3": 19.38, "by_element": {"Ga": {"coordination": 5.9, "bond_A": 2.118, "bader_charge_e": 1.73}, "Sc": {"coordination": 6.0, "bond_A": 2.184, "bader_charge_e": 1.93}, "N": {"coordination": 5.9, "bond_A": 2.128, "bader_charge_e": -1.76}}}, "r²SCAN": {"a_A": 4.273}, "PBEsol": {"a_A": 4.27}, "LDA": {"a_A": 4.232}, "gap_eV": {"r²SCAN+rVV10": 1.63, "r²SCAN": 1.6, "PBEsol": 1.04, "LDA": 1.08, "HSE06": 2.37}, "last_filled_and_first_empty_levels'_shifts_from_the_wurtzite_phase_eV": {"HSE06": [0.49, -0.69]}}, "zinc blende": {"search": "PET-MAD relaxed 51 starts, of which 51 kept this phase, and r²SCAN+rVV10 refined 2.", "r²SCAN+rVV10": {"a_A": 4.552, "volume_per_cation_site_A3": 23.58, "by_element": {"Ga": {"coordination": 4.0, "bond_A": 1.953, "bader_charge_e": 1.64}, "Sc": {"coordination": 4.0, "bond_A": 2.065, "bader_charge_e": 1.88}, "N": {"coordination": 4.0, "bond_A": 1.967, "bader_charge_e": -1.68}}}, "r²SCAN": {"a_A": 4.562}, "PBEsol": {"a_A": 4.557}, "LDA": {"a_A": 4.515}, "gap_eV": {"r²SCAN+rVV10": 2.6, "r²SCAN": 2.59, "PBEsol": 2.14, "LDA": 2.36, "HSE06": 3.43}, "last_filled_and_first_empty_levels'_shifts_from_the_wurtzite_phase_eV": {"HSE06": [-0.04, -0.16]}}}, "r²SCAN+rVV10_structure_of_the_wurtzite_phase": {"cell_A": [[9.705, 0.0, 0.0], [0.0, 11.206, 0.0], [0.0, 0.0, 10.395]], "fractional_positions": {"Ga": "0.9982 0.0011 0.9978; 0.1594 0.2511 0.0008; 0.0030 0.1689 0.2502; 0.1648 0.4182 0.2527; 0.9974 0.0003 0.5030; 0.1646 0.2534 0.5000; 0.0021 0.1677 0.7505; 0.1616 0.4150 0.7483; 0.9961 0.4981 0.0005; 0.1595 0.7505 0.0007; 0.0006 0.6625 0.2501; 0.1636 0.9159 0.2521; 0.9982 0.5002 0.5006; 0.1622 0.7478 0.4998; 0.0014 0.6655 0.7509; 0.1626 0.9153 0.7499; 0.3321 0.1683 0.2525; 0.4980 0.2546 0.5038; 0.3275 0.1688 0.7496; 0.5000 0.4216 0.7490; 0.3304 0.6698 0.2540; 0.5014 0.9149 0.2532; 0.3310 0.5017 0.5047; 0.5032 0.7464 0.5013; 0.3290 0.6700 0.7473; 0.5011 0.9141 0.7491; 0.6712 0.0011 0.9999; 0.8370 0.2490 0.0021; 0.6660 0.1660 0.2543; 0.8360 0.4165 0.2501; 0.6701 0.9951 0.5013; 0.8376 0.2515 0.4982; 0.8368 0.4179 0.7509; 0.6753 0.5008 0.9990; 0.8381 0.7457 0.9991; 0.6702 0.6648 0.2526; 0.6701 0.4998 0.5031; 0.8353 0.7491 0.5020; 0.6710 0.6647 0.7485; 0.8349 0.9123 0.7521", "Sc": "0.3279 0.0003 0.9992; 0.5039 0.2498 0.9940; 0.4995 0.4197 0.2521; 0.3326 0.9998 0.4945; 0.3247 0.5035 0.9925; 0.5054 0.7499 0.9962; 0.6715 0.1649 0.7398; 0.8360 0.9163 0.2459", "N": "0.0098 0.0071 0.1849; 0.1674 0.2530 0.1900; 0.0014 0.1660 0.4385; 0.1648 0.4191 0.4416; 0.9982 0.0011 0.6913; 0.1647 0.2502 0.6872; 0.9988 0.1655 0.9389; 0.1518 0.4112 0.9344; 0.0007 0.4977 0.1892; 0.1640 0.7508 0.1902; 0.9984 0.6641 0.4385; 0.1547 0.9112 0.4390; 0.9998 0.5019 0.6882; 0.1636 0.7508 0.6871; 0.0005 0.6626 0.9391; 0.1536 0.9116 0.9362; 0.3325 0.9986 0.2041; 0.5002 0.2441 0.1938; 0.3323 0.1781 0.4398; 0.5004 0.4209 0.4516; 0.3322 0.9993 0.6972; 0.4909 0.2552 0.6931; 0.3217 0.1734 0.9360; 0.5083 0.4259 0.9378; 0.3235 0.5066 0.1923; 0.5012 0.7480 0.1973; 0.3321 0.6678 0.4433; 0.5101 0.9101 0.4402; 0.3292 0.5018 0.6946; 0.5007 0.7465 0.6915; 0.3234 0.6775 0.9332; 0.5085 0.9237 0.9356; 0.6592 0.0035 0.1883; 0.8337 0.2494 0.1921; 0.6666 0.1662 0.4471; 0.8337 0.4164 0.4383; 0.6688 0.9873 0.6873; 0.8460 0.2565 0.6846; 0.6805 0.1624 0.9378; 0.8348 0.4132 0.9392; 0.6765 0.5025 0.1868; 0.8356 0.7407 0.1867; 0.6699 0.6646 0.4417; 0.8353 0.9152 0.4450; 0.6698 0.4991 0.6902; 0.8367 0.7478 0.6900; 0.6801 0.6619 0.9344; 0.8345 0.9132 0.9431"}}, "run_times": ["one phase's search with PET-MAD, and its r²SCAN+rVV10 relaxations in our DFT code, 6 runs (96 atoms): 80 to 347 s each on 8 vCPUs (AMD EPYC, Intel Xeon).", "one route's r²SCAN+rVV10 relaxations and elastic bands in our DFT code, with starts and steps from PET-MAD (96 atoms): 525 s on 8 vCPUs (AMD EPYC).", "r²SCAN+rVV10 single points in our DFT code, with a search for lower electronic states and Bader charges (96 atoms): 934 s on 8 vCPUs (AMD EPYC).", "the phases, bands and saddle relaxed again in r²SCAN, in our DFT code, with steps from PET-MAD (96 atoms): 554 s on 8 vCPUs (AMD EPYC).", "r²SCAN single points in our DFT code, with a search for lower electronic states (96 atoms): 442 s on 8 vCPUs (AMD EPYC).", "the phases, bands and saddle relaxed again in PBEsol, in our DFT code, with steps from PET-MAD (96 atoms): 417 s on 8 vCPUs (AMD EPYC).", "PBEsol single points in our DFT code, with a search for lower electronic states (96 atoms): 205 s on 8 vCPUs (Intel Xeon).", "the phases, bands and saddle relaxed again in LDA, in our DFT code, with steps from PET-MAD (96 atoms): 757 s on 8 vCPUs (Intel Xeon).", "LDA single points in our DFT code, with a search for lower electronic states (96 atoms): 136 s on 8 vCPUs (AMD EPYC 9755).", "HSE06 single points in our DFT code, with a search for lower electronic states (96 atoms): 1,513 s on 16 vCPUs (Intel Xeon)."]}